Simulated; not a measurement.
{"formula": "Al4Sb3As", "space_group": "P-43m", "property": "a dopant's or impurity's charge states, levels and formation energy", "of": {"defect": "Au on Al's site"}, "series": ["Guests on Al's site in Al4Sb3As (P-43m)", "Au on Al's site in different crystals"], "results": {"r²SCAN+rVV10": {"method": {"name": "r²SCAN+rVV10 supercell at one k-point, searched from several starting structures in PBEsol, corrected for its size, and set against HSE06's band edges, with the energies of the states that are stable or nearly so from a larger supercell of 96 atoms at four k-points", "program": "VASP 6.6.1 for the supercells and the alignment of the band edges, and our DFT code for the host's permittivities, gap in HSE06 and competing phases, with our own scripts for the search, the relaxations and the size correction", "known_error": "As it's run here, against 33 measured levels of 4d and 5d metals on a site (21 in Si or Ge), this method was 0.18 eV off on average, or 14% of the gap (35% at worst), and mostly too high, where guessing mid-gap is 26% off. Any that it didn't find in the gap (5) count as at its edge. That passed our mark. The tests of the method as it's run here weren't blind: the calculation, and our rules for which values count, were refined after results on those cases had been seen, though nothing was fitted to them. Formation energies were checked only for 8 interstitial 3d metals in Si, and were 0.43 eV (16%) from measured ones on average, and mostly too low.", "formation_energies": "They are VASP's, all raised by 0.09 eV, which is our DFT code's difference from it on single points at a charge of −1, each with its own elements. That is because VASP's PAW files here are lighter."}, "values": {"host_band_gap_in_HSE06_eV": 1.42, "stable_charges": [0, -1, -2], "further_charges_may_be_stable": true, "transition_levels": [{"charges": "0/-1", "above_valence_band_eV": 0.69, "below_conduction_band_eV": 0.74}, {"charges": "-1/-2", "above_valence_band_eV": 1.09, "below_conduction_band_eV": 0.34}], "formation_energy_with_fermi_level_at_valence_band_top_eV": {"0": 1.85, "-1": 2.54, "-2": 3.62}, "formation_energy_with_fermi_level_in_mid_gap_eV": 1.82, "growth_for_these_energies": {"favours_the_defect": "most", "chemical_potentials_from_elements_at_0_K_eV": {"Au": -0.42, "Al": -0.48}, "in_equilibrium_with": ["the phases into which the crystal would decompose, in its place", "elemental Sb", "solid AlSb from the Materials Project", "solid AuAl₂ from the Materials Project"]}, "unpaired_electrons": {"0": null, "-1": 1, "-2": 0}, "capture_of_a_carrier": {"check_of_the_relaxation_energy": {"method": "r²SCAN+rVV10 in VASP, on its own structures, corrected for each cell's size", "in_the_first_supercell_at_one_k_point_eV": 0.12, "in_96_atoms_with_four_k_points_eV": 0.09}, "charge_before": 0, "captures": "electron", "zero_phonon_line_eV": 0.74, "relaxation_energy_eV": 0.12, "mean_phonon_energy_meV": 29, "huang_rhys_factor": 4.3, "classical_barrier_to_nonradiative_capture_eV": 0.76, "emission_peak_if_radiative_eV": 0.61, "emission_width_at_300_K_eV": 0.2}}, "bader_charges": {"method": "Bader's partition of r²SCAN+rVV10's density in our DFT code, on VASP's structures and spins, in units of e. They are usually much smaller than formal charges.", "by_the_cell's_charge": {"+1": {"guest": -0.42, "atom_that_it_replaces": 1.91, "nearest_neighbours": [{"element": "Sb", "count": 3, "mean_charge": -1.12, "in_the_perfect_crystal": -1.87}, {"element": "As", "count": 1, "mean_charge": -1.53, "in_the_perfect_crystal": -2.03}]}, "0": {"guest": -0.43, "atom_that_it_replaces": 1.91, "nearest_neighbours": [{"element": "Sb", "count": 3, "mean_charge": -1.24, "in_the_perfect_crystal": -1.87}, {"element": "As", "count": 1, "mean_charge": -1.61, "in_the_perfect_crystal": -2.03}]}, "−1": {"guest": -0.48, "atom_that_it_replaces": 1.91, "nearest_neighbours": [{"element": "Sb", "count": 3, "mean_charge": -1.37, "in_the_perfect_crystal": -1.87}, {"element": "As", "count": 1, "mean_charge": -1.65, "in_the_perfect_crystal": -2.03}]}, "−2": {"guest": -0.5, "atom_that_it_replaces": 1.91, "nearest_neighbours": [{"element": "Sb", "count": 3, "mean_charge": -1.51, "in_the_perfect_crystal": -1.87}, {"element": "As", "count": 1, "mean_charge": -1.69, "in_the_perfect_crystal": -2.03}]}}}, "second_code": {"method": "Our DFT code repeated the stable states in r²SCAN+rVV10 as single points on VASP's structures and spins, with its own PAW files and its own energies of the elements. It then searched each for a lower electronic state, with the spin free and the atoms held. The structures, the band edges, any change in a larger supercell and any hydrogen-like estimate are taken from the first calculation, so those aren't checked.", "levels_above_valence_band": {"(0/−1)": {"VASP_eV": 0.69, "dft_eV": 0.69, "difference_as_percent_of_the_gap": 0.4}, "(−1/−2)": {"VASP_eV": 1.09, "dft_eV": 1.09, "difference_as_percent_of_the_gap": 0.1}}, "formation_energy_from_the_elements_in_mid_gap": {"VASP_eV": 1.79, "dft_eV": 1.89, "difference_as_percent": 5.1}, "search_by_charge": {"+1": "It found no state more than 0.05 eV lower.", "0": "It found no state more than 0.05 eV lower.", "−1": "It found no state more than 0.05 eV lower.", "−2": "It found no state more than 0.05 eV lower."}}, "g0w0": {"method": "Our DFT code ran G₀W₀ from r²SCAN, without spin–orbit coupling, on the host's own cell, with a k-mesh of 4×4×4, and on the defect's closed shells, with the supercell's 48 sites and one k-point. A closed shell's quasiparticle gives the level with the atoms held, and our own code corrects that for the cell's size, taking its charge as a point. VASP's energy of the relaxation that follows is added where an electron leaves, and subtracted where one arrives. A level that takes several electrons at once is the mean of its steps. These levels weren't converged in the cell's size or checked against measurements, and a d or f level can depend strongly on the functional from which G₀W₀ starts.", "host's_gap_eV": 1.66, "levels": {"(−1/−2)": {"r²SCAN+rVV10's_level_as_percent_of_HSE06's_gap": 76, "G₀W₀'s_level_above_its_valence_band_eV": 1.1, "as_percent_of_its_gap": 66, "steps": [{"from_charge": -2, "to_charge": -1, "G₀W₀'s_level_with_the_atoms_held_eV": 0.92, "r²SCAN+rVV10's_relaxation_energy_eV": 0.11, "change_in_a_larger_supercell_eV": 0.07}]}}}}, "HSE06": {"method": {"name": "HSE06 supercell at one k-point, with the atoms relaxed from where r²SCAN+rVV10 left them after a search in PBEsol, and corrected for its size, with r²SCAN+rVV10's changes of energy in a larger supercell of 96 atoms at four k-points", "program": "Our DFT code, after the semilocal runs in VASP 6.6.1, with our own scripts for the search, the relaxations and the size correction", "known_error": "As it's run here, against 33 measured levels of 4d and 5d metals on a site (21 in Si or Ge), this method was 0.12 eV off on average, or 10% of the gap (32% at worst), and mostly too high, where guessing mid-gap is 26% off. Any that it didn't find in the gap (6) count as at its edge. That passed our mark. The tests of the method as it's run here weren't blind: the calculation, and our rules for which values count, were refined after results on those cases had been seen, though nothing was fitted to them."}, "values": {"host_band_gap_eV": 1.42, "stable_charges": [0, -1, -2], "further_charges_may_be_stable": true, "transition_levels": [{"charges": "0/-1", "above_valence_band_eV": 0.57, "below_conduction_band_eV": 0.85}, {"charges": "-1/-2", "above_valence_band_eV": 0.96, "below_conduction_band_eV": 0.46}], "capture_of_a_carrier": {"check_of_the_relaxation_energy": {"method": "r²SCAN+rVV10 in VASP, on its own structures, corrected for each cell's size", "in_the_first_supercell_at_one_k_point_eV": 0.12, "in_96_atoms_with_four_k_points_eV": 0.09}, "charge_before": 0, "captures": "electron", "zero_phonon_line_eV": 0.85, "relaxation_energy_eV": 0.12, "mean_phonon_energy_meV": 29, "huang_rhys_factor": 4.2, "classical_barrier_to_nonradiative_capture_eV": 1.09, "emission_peak_if_radiative_eV": 0.73, "emission_width_at_300_K_eV": 0.2}}}, "DD-RSH-CAM": {"method": {"name": "DD-RSH-CAM supercell at one k-point, with the atoms relaxed from where r²SCAN+rVV10 left them after a search in PBEsol, and corrected for its size, with r²SCAN+rVV10's changes of energy in a larger supercell of 96 atoms at four k-points", "program": "Our DFT code, after the semilocal runs in VASP 6.6.1, with our own scripts for the search, the relaxations and the size correction", "known_error": "As it's run here, against 31 measured levels of 4d and 5d metals on a site (21 in Si or Ge), this method was 0.17 eV off on average, or 13% of the gap (32% at worst), and mostly too high, where guessing mid-gap is 25% off. Any that it didn't find in the gap (6) count as at its edge. That passed our mark. It gave no value for 2 more. The tests of the method as it's run here weren't blind: the calculation, and our rules for which values count, were refined after results on those cases had been seen, though nothing was fitted to them."}, "values": {"host_band_gap_eV": 1.47, "stable_charges": [0, -1, -2], "further_charges_may_be_stable": true, "transition_levels": [{"charges": "0/-1", "above_valence_band_eV": 0.6, "below_conduction_band_eV": 0.87}, {"charges": "-1/-2", "above_valence_band_eV": 0.98, "below_conduction_band_eV": 0.49}], "capture_of_a_carrier": {"check_of_the_relaxation_energy": {"method": "r²SCAN+rVV10 in VASP, on its own structures, corrected for each cell's size", "in_the_first_supercell_at_one_k_point_eV": 0.12, "in_96_atoms_with_four_k_points_eV": 0.09}, "charge_before": 0, "captures": "electron", "zero_phonon_line_eV": 0.87, "relaxation_energy_eV": 0.12, "mean_phonon_energy_meV": 30, "huang_rhys_factor": 4.0, "classical_barrier_to_nonradiative_capture_eV": 1.19, "emission_peak_if_radiative_eV": 0.76, "emission_width_at_300_K_eV": 0.19}}}}, "agreement": "The functionals r²SCAN+rVV10, HSE06 and DD-RSH-CAM agree that this defect can turn negative (an acceptor level), and that it is stable at a charge of 0, −1 and −2. A level counts here however deep it is, and needn't dope the crystal. Further charges may be stable in each. Of the levels that can be compared, (−1/−2) differs most: r²SCAN+rVV10, HSE06 and DD-RSH-CAM put it 77%, 68% and 67% of the way up their gaps, and differ by 10% of the gap. These results aren't independent: the hybrids start from r²SCAN+rVV10's structures and spins, or from each other's, and try no other charge, and r²SCAN+rVV10 takes HSE06's band edges.", "formation_energy_from_the_elements_in_mid_gap": {"about": "The guest comes from its element at 0 K, and any atom that it replaces returns to its own, so no compound limits their chemical potentials. The Fermi level is in the middle of HSE06's gap, and each method has its own lowest charge there. The elements have r²SCAN's structures and magnetic orders in each method, but for weak moments and moves worth under 0.05 eV, and any change that r²SCAN found in a larger supercell is added in each. Unless it's noted otherwise, the r²SCAN and rev-vdW-DF2 values are VASP's, shifted by our DFT code's difference from it on single points in r²SCAN. The HSE06 value comes from the same code and supercells as its levels, with no dispersion forces. The rev-vdW-DF2 value comes from single points in VASP on r²SCAN's structures and spins, at each charge within 0.5 eV of the lowest in r²SCAN. HSE06's and rev-vdW-DF2's formation energies haven't been checked against measurements.", "r²SCAN+rVV10": {"program": "VASP, shifted towards our DFT code", "charge": -1, "energy_eV": 1.89}, "HSE06": {"program": "our DFT code", "charge": -1, "energy_eV": 1.79, "by_charge_with_fermi_level_at_valence_band_top_eV": {"0": 1.93, "−1": 2.5, "−2": 3.47}}, "rev-vdW-DF2": {"program": "VASP, shifted towards our DFT code", "charge": -1, "energy_eV": 1.76}, "agreement": {"on_the_sign": "they agree", "spread_eV": 0.13, "spread_as_percent_of_the_mean_size": 7}}, "explaining_quantities": {"about": "These are for the first supercell, and the charges that came out stable, except those whose energy is only an estimate. Each functional relaxes from the last one's structure, and stops once it's predicted to gain under 8 meV more (16 in r²SCAN, after its first step), so distances may be a few hundredths of an Å off its own minimum, or still the last one's. One k-point can split bonds that should be equal, by as much as 6% for a soft centre in a narrow gap, and so a splitting of that size doesn't show a real distortion. A guest's move off its site may be false too. Orbitals are Kohn–Sham ones at the supercell's one k-point, which misses the band edges, and count from that functional's own valence-band top with no correction for the cell's charge, so they aren't transition levels. The nearest atoms needn't all be bonded.", "host_band_edges_on_r²SCAN+rVV10's_structure_with_the_mean_potentials_aligned": {"r²SCAN+rVV10": {"valence_band_top_eV": 0.0, "conduction_band_bottom_eV": 1.13}, "HSE06": {"valence_band_top_eV": -0.26, "conduction_band_bottom_eV": 1.17}}, "host_static_permittivity_in_r²SCAN_principal_values": [11.3, 11.3, 11.3], "r²SCAN+rVV10": {"moments_and_shares": "within VASP's atomic spheres", "nearest_atoms_of_the_replaced_atom_Å": {"As": [2.51], "Sb": [2.65, 2.65, 2.65]}, "by_charge": {"+1": {"is_settled": false, "nearest_atoms_Å": {"As": [2.49], "Sb": [2.67, 2.74, 2.76]}, "guest_off_its_site_Å": 0.22, "largest_move_of_a_host_atom_Å": 0.2, "the_cell's_moment_μB": 1, "moment_on_the_guest_μB": 0.1, "highest_filled_orbital": {"eV": -0.36, "percent_on_the_guest": 10}, "lowest_empty_orbital": {"eV": -0.04, "percent_on_the_guest": 24}}, "0": {"is_settled": false, "nearest_atoms_Å": {"As": [2.5], "Sb": [2.71, 2.71, 2.72]}, "guest_off_its_site_Å": 0.19, "largest_move_of_a_host_atom_Å": 0.18, "the_cell's_moment_μB": 2, "moment_on_the_guest_μB": 0.23, "highest_filled_orbital": {"eV": -0.17, "percent_on_the_guest": 24}, "lowest_empty_orbital": {"eV": 0.2, "percent_on_the_guest": 27}}, "-1": {"no_atom_moved_in_this_functional": true, "nearest_atoms_Å": {"As": [2.5], "Sb": [2.67, 2.67, 2.68]}, "guest_off_its_site_Å": 0.13, "largest_move_of_a_host_atom_Å": 0.13, "the_cell's_moment_μB": 1, "moment_on_the_guest_μB": 0.13, "highest_filled_orbital": {"eV": 0.14, "percent_on_the_guest": 29}, "lowest_empty_orbital": {"eV": 0.47, "percent_on_the_guest": 29}}, "-2": {"nearest_atoms_Å": {"As": [2.51], "Sb": [2.68, 2.68, 2.68]}, "guest_off_its_site_Å": 0.11, "largest_move_of_a_host_atom_Å": 0.11, "the_cell's_moment_μB": 0, "highest_filled_orbital": {"eV": 0.39, "percent_on_the_guest": 32}, "lowest_empty_orbital": {"eV": 1.74, "percent_on_the_guest": 2}}}}, "HSE06": {"moments_and_shares": "Hirshfeld's and Voronoi's, in our DFT code", "nearest_atoms_of_the_replaced_atom_Å": {"As": [2.51], "Sb": [2.65, 2.65, 2.65]}, "by_charge": {"0": {"no_atom_moved_in_this_functional": true, "nearest_atoms_Å": {"As": [2.51], "Sb": [2.71, 2.71, 2.72]}, "guest_off_its_site_Å": 0.19, "largest_move_of_a_host_atom_Å": 0.18, "the_cell's_moment_μB": 2, "moment_on_the_guest_μB": 0.34, "highest_filled_orbital": {"eV": -0.2, "percent_on_the_guest": 14}, "lowest_empty_orbital": {"eV": 0.49, "percent_on_the_guest": 17}}, "-1": {"nearest_atoms_Å": {"As": [2.52], "Sb": [2.7, 2.7, 2.71]}, "guest_off_its_site_Å": 0.13, "largest_move_of_a_host_atom_Å": 0.14, "the_cell's_moment_μB": 1, "moment_on_the_guest_μB": 0.19, "highest_filled_orbital": {"eV": 0.12, "percent_on_the_guest": 17}, "lowest_empty_orbital": {"eV": 0.77, "percent_on_the_guest": 19}}, "-2": {"no_atom_moved_in_this_functional": true, "nearest_atoms_Å": {"As": [2.52], "Sb": [2.68, 2.68, 2.68]}, "guest_off_its_site_Å": 0.11, "largest_move_of_a_host_atom_Å": 0.11, "the_cell's_moment_μB": 0, "highest_filled_orbital": {"eV": 0.35, "percent_on_the_guest": 19}, "lowest_empty_orbital": {"eV": 2.08, "percent_on_the_guest": 1}}}}, "DD-RSH-CAM": {"moments_and_shares": "Hirshfeld's and Voronoi's, in our DFT code", "nearest_atoms_of_the_replaced_atom_Å": {"As": [2.51], "Sb": [2.65, 2.65, 2.65]}, "by_charge": {"0": {"no_atom_moved_in_this_functional": true, "nearest_atoms_Å": {"As": [2.5], "Sb": [2.71, 2.71, 2.72]}, "guest_off_its_site_Å": 0.19, "largest_move_of_a_host_atom_Å": 0.18, "the_cell's_moment_μB": 2, "moment_on_the_guest_μB": 0.31, "highest_filled_orbital": {"eV": -0.21, "percent_on_the_guest": 13}, "lowest_empty_orbital": {"eV": 0.57, "percent_on_the_guest": 16}}, "-1": {"nearest_atoms_Å": {"As": [2.53], "Sb": [2.7, 2.71, 2.71]}, "guest_off_its_site_Å": 0.13, "largest_move_of_a_host_atom_Å": 0.15, "the_cell's_moment_μB": 1, "moment_on_the_guest_μB": 0.17, "highest_filled_orbital": {"eV": 0.1, "percent_on_the_guest": 15}, "lowest_empty_orbital": {"eV": 0.85, "percent_on_the_guest": 17}}, "-2": {"no_atom_moved_in_this_functional": true, "nearest_atoms_Å": {"As": [2.52], "Sb": [2.68, 2.68, 2.68]}, "guest_off_its_site_Å": 0.11, "largest_move_of_a_host_atom_Å": 0.11, "the_cell's_moment_μB": 0, "highest_filled_orbital": {"eV": 0.31, "percent_on_the_guest": 16}, "lowest_empty_orbital": {"eV": 2.12, "percent_on_the_guest": 1}}}}}, "structure": {"host": {"relaxed_in": "r²SCAN+rVV10", "relaxed_by": "our DFT code", "cell": {"a": 6.035}, "sites": [["Al", "4e", 0.2401, 0.2401, 0.2401], ["Sb", "3c", 0, 0.5, 0.5], ["As", "1a", 0, 0, 0]], "starting_structure": "an ordered model of a disordered alloy, made by putting other elements into a structure from the Materials Project or the Crystallography Open Database and relaxing it with the learned potential PET-OMat"}, "defect_in_r²SCAN+rVV10": {"supercell_vectors_Å": [[-6.035, -6.035, 6.035], [-6.035, 6.035, 6.035], [-6.035, 0.0, -12.07]], "the_16_nearest_atoms_from_the_guest_by_charge_Å": {"+1, not settled": [["As", -1.52, -1.29, -1.49], ["Sb", 1.72, -1.12, 1.71], ["Sb", 1.72, 1.67, -1.32], ["Sb", -1.35, 1.69, 1.71], ["Al", 0.04, -2.7, -2.83], ["Al", -2.86, -2.7, 0.07], ["Al", -2.91, 0.19, -2.89], ["Al", 0.02, -2.62, 3.2], ["Al", 3.21, -2.63, 0.04], ["Al", 0.03, 3.25, -2.74], ["Al", -2.77, 3.25, 0.06], ["Al", 3.28, 0.15, -2.83], ["Al", -2.87, 0.16, 3.27], ["Al", 3.24, 3.3, 0.13], ["Al", 0.13, 3.3, 3.24], ["Al", 3.32, 0.24, 3.33]], "0, not settled": [["As", -1.46, -1.44, -1.43], ["Sb", 1.69, -1.27, 1.7], ["Sb", 1.69, 1.7, -1.28], ["Sb", -1.29, 1.7, 1.69], ["Al", 0.06, -2.82, -2.81], ["Al", -2.83, 0.08, -2.82], ["Al", -2.83, -2.82, 0.08], ["Al", 3.22, -2.75, 0.09], ["Al", 0.07, -2.75, 3.23], ["Al", 3.23, 0.11, -2.76], ["Al", 0.08, 3.24, -2.75], ["Al", -2.77, 3.24, 0.1], ["Al", -2.78, 0.11, 3.23], ["Al", 3.26, 3.28, 0.12], ["Al", 0.13, 3.28, 3.27], ["Al", 3.27, 0.12, 3.28]], "-1": [["As", -1.44, -1.42, -1.47], ["Sb", -1.32, 1.59, 1.69], ["Sb", 1.7, 1.57, -1.34], ["Sb", 1.67, -1.28, 1.65], ["Al", -2.82, -2.81, 0.03], ["Al", 0.04, -2.82, -2.84], ["Al", -2.83, 0.04, -2.86], ["Al", -2.76, 3.16, 0.12], ["Al", 0.07, -2.76, 3.18], ["Al", 0.13, 3.17, -2.78], ["Al", 3.2, -2.77, 0.07], ["Al", -2.84, 0.12, 3.23], ["Al", 3.26, 0.1, -2.84], ["Al", 3.23, 3.2, 0.04], ["Al", 0.06, 3.21, 3.22], ["Al", 3.26, 0.08, 3.25]], "-2": [["As", -1.44, -1.45, -1.46], ["Sb", -1.35, 1.65, 1.62], ["Sb", 1.62, 1.64, -1.36], ["Sb", 1.63, -1.37, 1.64], ["Al", -2.82, 0.02, -2.84], ["Al", -2.83, -2.84, 0.02], ["Al", 0.03, -2.84, -2.84], ["Al", -2.81, 0.13, 3.17], ["Al", 3.18, -2.81, 0.11], ["Al", 3.18, 0.13, -2.81], ["Al", 0.1, -2.82, 3.18], ["Al", -2.81, 3.21, 0.11], ["Al", 0.13, 3.21, -2.83], ["Al", 3.19, 0.02, 3.19], ["Al", 3.2, 3.22, 0.0], ["Al", 0.01, 3.22, 3.2]]}}}, "notes": {"on all the methods": ["Charges from +2 to −2 were calculated, in a supercell of 48 atoms whose images lie 10.5 Å apart. There, at one mean-value k-point, away from Γ, VASP relaxed 56 defect structures with PBEsol, and then, with r²SCAN+rVV10, the best at each charge that the defect held. A relaxation stops, often at its first step in the second functional, once it is predicted to gain under 4 meV more in the first or 8 meV in the second (16 after its first step), and that gain is counted. One that runs out of steps may have up to 50 meV left. The size correction (after Kumagai and Oba) uses a static permittivity of 11.3. Of the structures in PBEsol, 36 began from random distortions, at charges of +2, +1, 0, −1 and −2. Where PBEsol left other forms near the best there, the lowest few were relaxed in r²SCAN+rVV10 too. That stage found no clearly lower state that is counted.", "An electron that might trap itself beside it wasn't sought.", "Only the nearest neighbours are listed, so longer bonds may be left out.", "Every value leaves out spin–orbit coupling, which in r²SCAN+rVV10 narrows the host's gap by 0.18 eV (16%). It is strong in the 5d shell of Au, so any level or spin that involves that shell is less sure.", "The host was relaxed with its symmetry kept. On a coarser k-mesh that both codes took, VASP's gap with the supercell's PAW files differs from our DFT code's in HSE06 by +0.018 eV (+1.3%), and in DD-RSH-CAM by +0.088 eV (+6.0%). The conduction-band bottom is set by our DFT code's gap, so depths below it from VASP's cells would change by as much against VASP's own.", "DD-RSH-CAM's share of exact exchange comes from the electronic permittivity in r²SCAN, and wasn't made self-consistent. Fitted to the screening in the random-phase approximation on r²SCAN's bands, its inverse range is 1.16 Å⁻¹.", "The search can still miss a lower structure. In 91 settled defects of a random sample, twelve further random starting structures at each charge that they held lowered the least energy at some Fermi level by over 0.1 eV in 11, in r²SCAN's first supercell. The median of those falls was 0.4 eV (17% of the gap), and the largest 1.9 eV. Counting unstable charges too, 27 of 424 states fell by over 0.1 eV. This record's values include no such further random structures.", "To scale any error here, 0.1 eV is 7% of this crystal's gap in HSE06. The tests and other runs of ours that the methods' notes cite mostly used earlier builds of the programs."], "on r²SCAN+rVV10": ["Aligned by the mean electrostatic potential, HSE06's valence-band top lies 0.26 eV below r²SCAN+rVV10's, and its conduction-band bottom 0.04 eV above r²SCAN+rVV10's, whose gap is 1.13 eV with the supercell's settings. Unless it is said below, a deep level stays put while those edges move, so its depth changes by that edge's shift.", "With r²SCAN+rVV10, VASP also relaxed the states that are stable or nearly so in a larger supercell, of 96 atoms whose images lie 14.8 Å apart, and corrected them likewise. That changed their energies by −0.18 eV at 0, −0.04 eV at −1 and +0.03 eV at −2. In that cell they and the perfect crystal were last relaxed with four k-points in place of one, which by itself changed their energies by up to 0.08 eV. One more state was run in that cell, but at a charge of +1, a carrier that was held in the first cell didn't stay localised there by our test, which can be too strict, so its energy is less sure. The results include those changes, while the structures and the relaxation that follows a capture are the first cell's. Any other charge takes the change of the nearest one that was repeated. Counting from the valence-band top, the first cell alone gave (+1/0) at 0.03 eV; (0/−1) at 0.55 eV; (−1/−2) at 1.02 eV. Not all of that is settled. A still larger cell might move (0/−1) by up to as much again, either way.", "At a charge of 0, with two unpaired electrons and 73% of the atoms' spin on one Au and three Sb, it has 1 As at 2.50 Å and 3 Sb at 2.72 Å, where Al had 1 As at 2.51 Å and 3 Sb at 2.65 Å. At a charge of −1, with one unpaired electron and 67% of the atoms' spin on two Sb and one Au, it has 1 As at 2.50 Å and 3 Sb at 2.67 Å, where Al had 1 As at 2.51 Å and 3 Sb at 2.65 Å. At a charge of +1, with one unpaired electron and 66% of the atoms' spin on two Sb and one Au, it has 1 As at 2.49 Å and 3 Sb at 2.67 to 2.76 Å, where Al had 1 As at 2.51 Å and 3 Sb at 2.65 Å. At a charge of −2, it has 1 As at 2.51 Å and 3 Sb at 2.68 Å, where Al had 1 As at 2.51 Å and 3 Sb at 2.65 Å.", "These energies put the crystal 26 meV per atom above its competing phases of other formulas, which is within the functional's error, so it is taken as level with them, which narrows the chemical potentials' range or fixes them.", "At a charge of 0 the defect can capture an electron from the conduction-band bottom, which frees 0.74 eV. The atoms then move, by 2.4 amu^½ Å in mass-weighted distance, and give 0.12 eV to phonons, so the emission peaks at 0.61 eV. Of that relaxation, 0.03 eV is the correction for the cell's size, mostly for the ions' polarisation beyond it. The motion and its forces are only those within the cell. By the forces that set off that motion, the phonons' mean energy is 29 meV, and so the Huang–Rhys factor is 4.3. That makes the band 0.14 eV wide at half its height in the cold, and 0.20 eV at 300 K. The two states' parabolas cross 0.76 eV up, which is the classical barrier to capture without light. Any error in HSE06's gap passes into these energies. Stiff modes rule the phonons' mean energy, so the Huang–Rhys factor is a lower bound. This isn't the light of a transition within Au's own d or f shells, which wasn't calculated. In our tests of an earlier version of this method in GaN, emission peaks were 0.15 to 0.9 eV too low, or 4 to 26% of its gap.", "Where Au has a partly filled d or f shell, its levels are less sure, since r²SCAN misplaces such a shell. The spin isn't settled, since in the first supercell, with no unpaired electrons the charge of 0 lies only about 0.02 eV higher than with two.", "At a charge of +1 the larger supercell gave no usable energy for its lowest state, so that charge's energy and levels aren't settled. Whether a charge more positive than 0 is stable isn't known, since that turns on an energy that this method can't give.", "These numbers aren't settled, and are only for information. With the Fermi level at the valence-band top, the formation energy came out at 2.20 eV at a charge of +2 and 1.81 eV at +1. Counted from the valence-band top, the runs put the level (+1/0) at 0.04 eV.", "The chemical potentials rest on energies at 0 K in r²SCAN+rVV10, by our DFT code, of the elements, the host and any competing phases, each relaxed within its symmetry and searched for lower magnetic states in small cells. Those phases were picked from lists of known and predicted crystals by earlier calculations and learned potentials' estimates, so one may have been missed. Unmeasured cells that seem to be only the host with a little of the guest weren't counted."], "on HSE06": ["Our DFT code then relaxed the perfect cell and six of the defect's structures in HSE06, on the same lattice but without dispersion forces. The perfect cell's atoms moved by up to 0.01 Å, which gained 0.00 eV, and the defect's structures were given the same moves beforehand. The valence-band top and the gap of 1.42 eV are HSE06's by our DFT code for the crystal's own cell, whose atoms were relaxed likewise, but on a k-mesh and with its symmetry kept. That hardly changed the gap.", "The study in r²SCAN has these doubts. At a charge of +1 the larger supercell gave no usable energy for its lowest state, so that charge's energy and levels aren't settled. Whether a charge more positive than 0 is stable isn't known, since that turns on an energy that this method can't give. The hybrid started only from its structures, so a level beside a charge of +1 isn't settled here either.", "At each structure's end our DFT code searched for a lower electronic state, with the net spin free. The atoms were held in that search, so it can miss a state that is lower only once they have moved. For the states that count it found none more than 0.03 eV lower.", "With r²SCAN+rVV10, VASP also relaxed the states that are stable or nearly so in a larger supercell, of 96 atoms whose images lie 14.8 Å apart, and corrected them likewise. That changed their energies by −0.18 eV at 0, −0.04 eV at −1 and +0.03 eV at −2. In that cell they and the perfect crystal were last relaxed with four k-points in place of one, which by itself changed their energies by up to 0.08 eV. One more state was run in that cell, but at a charge of +1, a carrier that was held in the first cell didn't stay localised there by our test, which can be too strict, so its energy is less sure. HSE06 wasn't run in that cell, and its energies at those charges are given the same changes. A still larger cell might move a level by up to as much again, either way. Any other charge takes the change of the nearest one that was repeated.", "As the Fermi level rises through the gap, the defect's charge goes from 0 to −1, then −2. (0/−1) lies 0.57 eV above the valence-band top and 0.85 eV below the conduction-band bottom. (−1/−2) lies 0.96 eV above the valence-band top and 0.46 eV below the conduction-band bottom. No positive state was found to be stable in the gap (though the crossing (+1/0) lies only 0.09 eV inside the valence band).", "Counting from the valence-band top, the study from r²SCAN+rVV10's energies, in the same gap, has (+1/0) at 0.03 eV; (0/−1) at 0.69 eV; (−1/−2) at 1.09 eV. Not all of that study's levels are settled.", "At a charge of 0, with two unpaired electrons and 63% of the atoms' spin on one Au and three Sb, it has 1 As at 2.51 Å and 3 Sb at 2.71 Å, where Al had 1 As at 2.52 Å and 3 Sb at 2.65 Å. At a charge of −1, with one unpaired electron and 58% of the atoms' spin on two Sb and one Au, it has 1 As at 2.52 Å and 3 Sb at 2.70 Å, where Al had 1 As at 2.52 Å and 3 Sb at 2.65 Å. At a charge of −2, it has 1 As at 2.52 Å and 3 Sb at 2.68 Å, where Al had 1 As at 2.52 Å and 3 Sb at 2.65 Å.", "The defect's own relaxation in HSE06 gained 0.01 eV at +2, 0.00 eV at +1, 0.00 eV at 0, 0.01 eV at −1 and 0.00 eV at −2.", "At a charge of 0 the defect can capture an electron from the conduction-band bottom, which frees 0.85 eV. The atoms then move, by 2.3 amu^½ Å in mass-weighted distance, and give 0.12 eV to phonons, so the emission peaks at 0.73 eV. Of that relaxation, 0.03 eV is the correction for the cell's size, mostly for the ions' polarisation beyond it. The motion and its forces are only those within the cell. By the forces that set off that motion, the phonons' mean energy is 29 meV, and so the Huang–Rhys factor is 4.2. That makes the band 0.14 eV wide at half its height in the cold, and 0.20 eV at 300 K. The two states' parabolas cross 1.1 eV up, which is the classical barrier to capture without light. Any error in HSE06's gap passes into these energies. Stiff modes rule the phonons' mean energy, so the Huang–Rhys factor is a lower bound. This isn't the light of a transition within Au's own d or f shells, which wasn't calculated. This hybrid's light, as it's calculated here, wasn't checked against measurement.", "Where Au has a partly filled d or f shell, its levels are less sure, since its starting structures and spins come from semilocal functionals, and a hybrid too can misplace such a shell.", "The search can miss holes that are trapped on separate anions, and the hybrid was given a further start for them only where its notes say so, on one choice of atoms. So a state with several holes may lie lower than any here, by some tenths of an eV or more, which would move or add levels on the valence band's side."], "on DD-RSH-CAM": ["Our DFT code then relaxed the perfect cell and six of the defect's structures in DD-RSH-CAM, on the same lattice but without dispersion forces. The perfect cell's atoms hardly moved. The valence-band top and the gap of 1.47 eV are DD-RSH-CAM's by our DFT code for the crystal's own cell, whose atoms were relaxed likewise, but on a k-mesh and with its symmetry kept. That hardly changed the gap. DD-RSH-CAM's share of exact exchange falls from 100% at short range to 10% at long range, which is the inverse of the crystal's electronic permittivity, and is half way between at 0.4 Å.", "The study in r²SCAN has these doubts. At a charge of +1 the larger supercell gave no usable energy for its lowest state, so that charge's energy and levels aren't settled. Whether a charge more positive than 0 is stable isn't known, since that turns on an energy that this method can't give. The hybrid started only from its structures, so a level beside a charge of +1 isn't settled here either.", "At each structure's end our DFT code searched for a lower electronic state, with the net spin free. The atoms were held in that search, so it can miss a state that is lower only once they have moved. For the states that count it found none more than 0.03 eV lower.", "With r²SCAN+rVV10, VASP also relaxed the states that are stable or nearly so in a larger supercell, of 96 atoms whose images lie 14.8 Å apart, and corrected them likewise. That changed their energies by −0.18 eV at 0, −0.04 eV at −1 and +0.03 eV at −2. In that cell they and the perfect crystal were last relaxed with four k-points in place of one, which by itself changed their energies by up to 0.08 eV. One more state was run in that cell, but at a charge of +1, a carrier that was held in the first cell didn't stay localised there by our test, which can be too strict, so its energy is less sure. DD-RSH-CAM wasn't run in that cell, and its energies at those charges are given the same changes. A still larger cell might move a level by up to as much again, either way. Any other charge takes the change of the nearest one that was repeated.", "As the Fermi level rises through the gap, the defect's charge goes from 0 to −1, then −2. (0/−1) lies 0.60 eV above the valence-band top and 0.87 eV below the conduction-band bottom. (−1/−2) lies 0.98 eV above the valence-band top and 0.49 eV below the conduction-band bottom. No positive state was found to be stable in the gap (though the crossing (+1/0) lies only 0.05 eV inside the valence band).", "Counting from the valence-band top, the study from r²SCAN+rVV10's energies, in HSE06's gap of 1.4 eV, has (+1/0) at 0.03 eV; (0/−1) at 0.69 eV; (−1/−2) at 1.09 eV. That puts (+1/0) 1.39 eV, (0/−1) 0.74 eV and (−1/−2) 0.34 eV below HSE06's conduction-band bottom. Not all of that study's levels are settled.", "At a charge of 0, with two unpaired electrons and 63% of the atoms' spin on three Sb and one Au, it has 1 As at 2.50 Å and 3 Sb at 2.72 Å, where Al had 1 As at 2.51 Å and 3 Sb at 2.65 Å. At a charge of −1, with one unpaired electron and 58% of the atoms' spin on two Sb and one Au, it has 1 As at 2.53 Å and 3 Sb at 2.71 Å, where Al had 1 As at 2.51 Å and 3 Sb at 2.65 Å. At a charge of −2, it has 1 As at 2.52 Å and 3 Sb at 2.68 Å, where Al had 1 As at 2.51 Å and 3 Sb at 2.65 Å.", "The defect's own relaxation in DD-RSH-CAM gained 0.01 eV at +2, 0.01 eV at +1, 0.00 eV at 0, 0.02 eV at −1 and 0.00 eV at −2.", "At a charge of 0 the defect can capture an electron from the conduction-band bottom, which frees 0.87 eV. The atoms then move, by 2.3 amu^½ Å in mass-weighted distance, and give 0.12 eV to phonons, so the emission peaks at 0.76 eV. Of that relaxation, 0.03 eV is the correction for the cell's size, mostly for the ions' polarisation beyond it. The motion and its forces are only those within the cell. By the forces that set off that motion, the phonons' mean energy is 30 meV, and so the Huang–Rhys factor is 4.0. That makes the band 0.14 eV wide at half its height in the cold, and 0.19 eV at 300 K. The two states' parabolas cross 1.2 eV up, which is the classical barrier to capture without light. Any error in DD-RSH-CAM's gap passes into these energies. Stiff modes rule the phonons' mean energy, so the Huang–Rhys factor is a lower bound. This isn't the light of a transition within Au's own d or f shells, which wasn't calculated. This hybrid's light, as it's calculated here, wasn't checked against measurement.", "Where Au has a partly filled d or f shell, its levels are less sure, since its starting structures and spins come from semilocal functionals, and a hybrid too can misplace such a shell.", "The search can miss holes that are trapped on separate anions, and the hybrid was given a further start for them only where its notes say so, on one choice of atoms. So a state with several holes may lie lower than any here, by some tenths of an eV or more, which would move or add levels on the valence band's side."]}, "run_times": ["HSE06 single point, with a search for lower states, in our DFT code, 2 runs (48 atoms): 194 to 234 s each on 8 vCPUs (AMD EPYC, Intel Xeon).", "HSE06 relaxation, with a search for lower states, in our DFT code, 7 runs (48 atoms): 127 to 774 s each on 8 vCPUs (AMD EPYC, Intel Xeon).", "HSE06 band edges of the host in our DFT code, 2 runs (8 atoms): 10 to 18 s each on 16 vCPUs (Intel Xeon).", "HSE06 relaxation of the host's own cell in our DFT code (8 atoms): 12 s on 8 vCPUs (Intel Xeon).", "DD-RSH-CAM single point, with a search for lower states, in our DFT code, 2 runs (48 atoms): 481 to 616 s each on 8 vCPUs (Intel Xeon).", "DD-RSH-CAM relaxation, with a search for lower states, in our DFT code, 7 runs (48 atoms): 150 to 1,271 s each on 8 vCPUs (AMD EPYC, Intel Xeon).", "DD-RSH-CAM band edges of the host in our DFT code, 2 runs (8 atoms): 21 to 41 s each on 16 vCPUs (Intel Xeon).", "DD-RSH-CAM relaxation of the host's own cell in our DFT code (8 atoms): 22 s on 8 vCPUs (Intel Xeon).", "HSE06 single point of a reference in our DFT code, 2 runs (1 atoms): 9 s each on 8 vCPUs (AMD EPYC).", "r²SCAN+rVV10 single point, with a search for lower states, in our DFT code, 5 runs (48 atoms): 54 to 136 s each on 8 vCPUs (AMD EPYC, Intel Xeon).", "r²SCAN+rVV10 single point of a reference in our DFT code, 2 runs (1 atoms): 4 to 5 s each on 8 vCPUs (AMD EPYC).", "G₀W₀ of the host in our DFT code (8 atoms): 26 s on 16 vCPUs (Intel Xeon).", "G₀W₀ of a doped supercell in our DFT code (48 atoms): 59 s on 16 vCPUs (AMD EPYC)."]}